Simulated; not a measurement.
{"formula": "Ag2TiO3", "space_group": "C2/c", "property": "relaxed structure and formation energy", "method": {"name": "r²SCAN", "program": "dft", "known_error": "On oxides and halides in our tests, it missed measured formation enthalpies by 0.07 eV per atom and volumes by 1% on average. Its competing phases and elements may have used any of our builds. Put on one zero, their energies agreed within 0.13 meV per atom in nine of ten, but about one magnetic run in fifty ended in another state."}, "notes": ["A learned potential took the relaxation's first steps, and DFT finished it. No distortion of lower symmetry was looked for, except any that an order of spins or orbitals brings, so the crystal may be unstable against one.", "The hull is built from a list of measured and predicted phases of these elements, in the same method. Most of those were relaxed by a learned potential and then loosely by DFT, which in a few left the potential's cell as it was.", "In our tests the cohesive energies of 22 transition metals missed by 0.4 eV per atom on average, and a compound carries its elements' errors in proportion.", "A label such as Ag1 counts that element's sites, in the structure's order.", "The formation energy is relative to fcc Ag, ω-Ti (lower in r²SCAN than its usual form) and O₂ molecules.", "Our list of phases has no other structure of this formula, so none was compared.", "r²SCAN puts Cu's and Ag's filled d levels too high, so such a compound's gap is typically 0.8 to 1.5 eV too narrow, and can close."], "values": {"formation_energy_eV_per_atom": -1.728, "energy_above_hull_meV_per_atom": 9, "cohesive_energy_eV_per_atom": 4.89, "band_gap_eV": 1.66, "gap_is_direct": false, "least_direct_gap_eV": 1.73, "density_g_per_cm3": 6.48, "volume_Å3_per_atom": 13.3, "magnetic_order": "none", "dimensions_of_bonding": 3, "is_polar": false, "nearest_neighbours_Å": {"Ti–O": 1.83, "Ag–O": 2.08}, "neighbours": {"Ag1": "5 O (3 at 2.28 to 2.35 and 2 at 2.77 to 3.08 Å) and 3 Ag (2 at 2.89 and 1 at 3.10 Å) [2 more O at 3.23 to 3.25 Å]", "Ag2": "2 O at 2.08 and 2.09 Å (177° apart) and 6 Ag at 3.01 to 3.35 Å", "Ti": "6 O at 1.83 to 2.21 Å [TiO₆ octahedron, uneven bonds, angles 77 to 102°]", "O1": "4 Ti (2 at 2.01 and 2 at 2.21 Å)", "O2": "2 Ti at 1.96 Å (111° apart) and 2 Ag at 2.28 Å", "O3": "1 Ti at 1.83 Å and 3 Ag (1 at 2.09, 1 at 2.32 and 1 at 2.35 Å)", "O4": "2 Ti at 1.91 and 1.98 Å and 2 Ag at 2.08 and 2.77 Å"}, "shortest_distances_of_other_pairs_Å": {"Ti–Ti": 3.12, "Ag–Ti": 3.16}, "lowest_mixture_of_other_formulas": [{"formula": "Ag2O", "space_group": "Pn-3m", "share_of_atoms": 0.5, "formation_energy_eV_per_atom": -0.148, "structure_is_from": "the Materials Project"}, {"formula": "TiO2", "space_group": "I4_1/amd", "share_of_atoms": 0.5, "formation_energy_eV_per_atom": -3.326, "structure_is_from": "the Materials Project"}], "energy_above_that_mixture_meV_per_atom": 9}, "measured": ["Measured at an unlisted temperature: a = 16.813 Å, b = 7.612 Å, c = 5.055 Å and β = 101.95° (Linke and Jansen, Journal of Solid State Chemistry, 1997; COD 1509699). The relaxed volume is 0.9% larger. In the measured cell, the relaxed fractional coordinates put every atom within 0.14 Å of its measured place.", "Measured: volume 13.18 Å³/atom (diffraction)."], "structure": {"cell": {"a": 17.148, "b": 7.708, "c": 5.001, "beta": 104.95}, "sites": [["Ag", "8f", 0.0945, 0.0939, 0.0846], ["Ag", "8f", 0.2498, 0.3721, 0.2346], ["Ti", "8f", 0.0767, 0.3785, 0.6191], ["O", "4e", 0, 0.4265, 0.25], ["O", "4e", 0, 0.7653, 0.25], ["O", "8f", 0.134, 0.1945, 0.5372], ["O", "8f", 0.1352, 0.4314, 0.9892]], "relaxed_in": "r²SCAN", "before_relaxation": {"source": "a measured one from the Crystallography Open Database", "space_group": "C2/c", "cell": {"a": 16.813, "b": 7.612, "c": 5.055, "beta": 101.95}, "sites": [["Ag", "8f", 0.0925, 0.0988, 0.0859], ["Ag", "8f", 0.2477, 0.3715, 0.2366], ["Ti", "8f", 0.0779, 0.3777, 0.609], ["O", "4e", 0, 0.425, 0.25], ["O", "4e", 0, 0.7688, 0.25], ["O", "8f", 0.1367, 0.1918, 0.5247], ["O", "8f", 0.1371, 0.432, 0.9642]]}}, "notes_on_the_results": {"notes": ["Through its 5 O, Ag1 shares a face with 1 Ti, edges with 2 Ag, and corners with 7 Ag (Ag–O–Ag 81 to 135°) and 4 Ti. Through its 2 O, Ag2 shares corners with 4 Ag (Ag–O–Ag 81 to 117°) and 3 Ti. Through its 6 O, Ti shares a face with 1 Ag, edges with 4 Ti, and corners with 7 Ag and 1 Ti (Ti–O–Ti 159°).", "The TiO₂ in the mixture lies 14 meV per atom below its usual form, which is in space group P4_2/mnm (COD 9001681).", "The relaxed crystal is itself among the listed phases, one from the Materials Project, and the Materials Project or the COD lists a sample in its space group.", "No moments survive from a start with parallel spins.", "The band gap is indirect, from a point near k = (1, 0.33, 0) to Γ. The least direct gap lies at Γ. Here k is in the reciprocal axes of the conventional cell."]}, "run_times": {"relaxation_and_ground_state": ["The learned potential PET-MAD, first guess at the structure, which DFT may not use (24 atoms): 18 s on 4 vCPUs (AMD EPYC).", "r²SCAN single point, 2 runs (24 atoms): 33 s (135 k-points) and 46 s (32 k-points, spin-polarised) on 4 vCPUs.", "r²SCAN relaxation (24 atoms, 32 k-points, 11 steps): 45 s on 4 vCPUs (Intel Xeon 6975P-C).", "r²SCAN single point with band energies, 2 runs (24 atoms, 32 k-points): 15 s (bands at 13 k-points) and 30 s (bands at 79 k-points) on 4 vCPUs.", "Together these used 12 vCPU-minutes."]}}